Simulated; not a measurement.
{"formula": "Ca8Pd2Sb", "space_group": "C2/m", "property": "Mössbauer parameters", "of": {"nucleus": "121Sb"}, "method": {"name": "r²SCAN", "program": "dft", "known_error": "In our tests its isomer shifts missed 16 measured ones by 0.5 mm/s on average, and its quadrupole couplings missed 83 measured ones of various elements, three of them Sb's, by 10% in the median."}, "notes": ["The parameters are for atoms at rest. Velocities are for the γ ray of 37.13 keV. The coupling is eQVzz, for the ground level's tabulated quadrupole moment Q of −543 mb (Stone, IAEA, INDC(NDS)-0833, 2021).", "The isomer shift is against InSb, from the density at the nucleus by a straight line that is fitted to the measured shifts of 16 sites. In our tests that line put InSb itself at +0.47 mm/s, and not at zero. How well it ranks similar crystals hasn't been tested.", "Spin–orbit coupling is left out, which can move the gradients at and beside Sb. In our tests it moved some heavy elements' by next to nothing, and Bi's in Bi₂Se₃ by over half."], "values": {"sites": {"Sb": {"isomer_shift_mm_per_s": 0.74, "quadrupole_coupling_mm_per_s": -6.27, "Vzz_1e21_V_per_m2": 14.3, "asymmetry": 0.52, "Vzz_axis": "along c"}}}, "structure": {"cell": {"a": 9.24, "b": 13.602, "c": 5.628, "beta": 104.05}, "sites": [["Ca", "4g", 0, 0.2411, 0], ["Ca", "4i", 0.3785, 0, 0.1972], ["Ca", "8j", 0.1988, 0.1339, 0.5867], ["Pd", "4h", 0, 0.3141, 0.5], ["Sb", "2a", 0, 0, 0]], "relaxed_in": "r²SCAN", "starting_structure": "a calculated one from the Alexandria database"}, "ground_state": {"method": "r²SCAN", "program": "dft", "energy_above_hull_meV_per_atom": 105, "magnetic_order": "none"}, "notes_on_the_results": {"notes": ["By Löwdin's projections, Sb's valence shell holds 1.66 s and 4.24 p electrons, of which the p orbital along the axis of Vzz holds 1.35 electrons, and the two across it 1.44 each on average. These counts move charge from anions to cations, so they compare only between sites with like neighbours, and to about 0.03 electron. In our tests an imbalance of under 0.2 electron followed the gradient poorly. In a few test crystals an s electron was worth about −19 mm/s of shift, and a p electron +1.", "The remaining notes are on the crystal's structure and ground state.", "The crystal's relaxation began in space group Cm with 11 atoms in the primitive cell, and ended within 0.03 Å of the higher symmetry of space group C2/m."]}, "run_times": {"this_property": ["r²SCAN single point with electric field gradients, 2 runs (11 atoms): 23 s (588 k-points) and 33 s (288 k-points) on 16 vCPUs.", "r²SCAN single point (11 atoms, 288 k-points): 42 s on 16 vCPUs (Intel Xeon).", "Together these used 26 vCPU-minutes."]}}